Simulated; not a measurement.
{"formula": "ZnAs", "space_group": "Pbca", "property": "point defect", "of": {"defect": "Si on As's site"}, "method": {"name": "DD-RSH-CAM supercell at one k-point, with the atoms held where r²SCAN left them after a search in PBEsol, and corrected for its size", "program": "VASP 6.6.1, with our DFT code for the band gap and the permittivities, and pydefect 0.10.1 for the correction", "known_error": "Four deep acceptors' levels were 0.4 to 1.2 eV deeper than measured."}, "notes": ["Charges from +1 to −1 were calculated, in a supercell of 64 atoms whose images lie 11.4 Å apart. There, at one mean-value k-point, away from Γ, VASP relaxed eight defect structures with PBEsol, and then, with r²SCAN, the best at each charge that the defect held. A relaxation stops, often at its first step in the second functional, once it is predicted to gain under 4 meV more in the first or 8 meV in the second, and that gain is counted. One that runs out of steps may have up to 50 meV left. The size correction (after Kumagai and Oba) uses a static permittivity of 21 to 25 by axis.", "Only the nearest neighbours are listed, so longer bonds may be left out.", "A shallow level's depth isn't the hybrid's own, since the model takes its mass and permittivity from the study in r²SCAN."], "structure": {"cell": {"a": 5.676, "b": 7.24, "c": 7.563}, "sites": [["Zn", "8c", 0.0361, 0.1149, 0.1333], ["As", "8c", 0.1367, 0.5738, 0.8991]], "relaxed_in": "r²SCAN", "starting_structure": "a measured one from the Crystallography Open Database"}, "values": {"host_band_gap_eV": 0.86, "stable_charges": [0, -1], "transition_levels": [{"charges": "0/-1", "above_valence_band_eV": 0.0, "below_conduction_band_eV": 0.86, "kind": "shallow acceptor"}]}, "ground_state": {"method": "r²SCAN", "program": "our DFT code", "energy_above_hull_meV_per_atom": 23, "magnetic_order": "none"}, "notes_on_the_results": {"notes": ["VASP then ran DD-RSH-CAM on two of the defect's structures and on the perfect cell, with the atoms held. Those are the states that were stable in r²SCAN or might become so, and the hybrid hasn't tested any other charge. The valence-band top is the perfect cell's highest level, moved by r²SCAN's step from its k-point to the true top, and the gap of 0.9 eV is DD-RSH-CAM's by our DFT code. DD-RSH-CAM's share of exact exchange falls from 100% at short range to 6% at long range, which is the inverse of the crystal's electronic permittivity, and is half way between at 0.4 Å.", "As the Fermi level rises through the gap, the defect's charge goes from 0 to −1. (0/−1) is shallow: no deeper state of its hole was found, and a hydrogen-like model with a calculated band mass of 0.32 free-electron masses binds it by under 0.01 eV. No positive state was found to be stable in the gap.", "Counting from the valence-band top, the study from r²SCAN's energies, in HSE06's gap of 0.9 eV, has (0/−1) shallow, under 0.01 eV from the valence-band top by a hydrogen-like model.", "At a charge of −1, it has 1 As at 2.38 Å and 4 Zn at 2.39 to 2.52 Å, where As had 1 As at 2.43 Å and 4 Zn at 2.47 to 2.66 Å.", "The remaining notes are on the crystal's structure and ground state.", "At its size, the gap in r²SCAN is typically 20 to 40% too narrow, by our tests, and can be under half the real one."]}, "run_times": {"this_property": ["Our DFT code, r²SCAN DFPT permittivity and Born charges with their ground state (16 atoms, 72 k-points, 336-point k-mesh for the density and further k-points of its own for the field's response): 2.2 min on 16 vCPUs (Intel Xeon).", "Our DFT code, RPA@r²SCAN dielectric matrix at one q-point with its ground state (16 atoms, 2 k-points, 1,297 empty bands, 150 eV screening cutoff): 53 s on 16 vCPUs (AMD EPYC).", "Our DFT code, DD-RSH-CAM single point (16 atoms, 54 k-points): 2.0 min on 16 vCPUs (AMD EPYC).", "Our DFT code, DD-RSH-CAM's screened stand-in single point with band energies (16 atoms, 54 k-points, bands at 7 k-points): 6.1 min on 16 vCPUs (AMD EPYC).", "Our DFT code, r²SCAN single point (16 atoms, 36 k-points): 6 s on 4 vCPUs (Intel Xeon 6975P-C).", "Our DFT code, HSE06 single point with band energies (16 atoms, 54 k-points, bands at 7 k-points): 4.7 min on 16 vCPUs (AMD EPYC).", "Our DFT code, r²SCAN single point with band energies (16 atoms, 64 k-points, bands at 4 k-points): 10 s on 4 vCPUs (Intel Xeon 6975P-C).", "Our DFT code, r²SCAN DFPT Γ-point phonons, permittivity and Born charges with their ground state (16 atoms, 72 k-points, 336-point k-mesh for the density and further k-points of its own for the field's response): 9 s on one H100 GPU.", "pydefect, finite-size charge corrections, 8 runs: 2 to 3 s each on 4 vCPUs (AMD EPYC), summing to 21 s.", "Its runs, timed or not, include those on the perfect crystal, and the semilocal search for the defect's structures."]}}